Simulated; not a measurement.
{"series": "Exchange of hydroxide, oxide or water for L, with a charge of 0, to give Ti(IV) with 1 × L, at a net charge of +2", "what_changes": "the ligand L", "about": "These values are gathered from the members' own records, and the series may have further members that aren't given here. A pair of members is compared in the methods that have both. The methods disagree on it if two put it in opposite orders, each by more than any stated margin, and it's otherwise too close to tell if one is within that margin. Signs are counted likewise. A percentage is null where the mean size is within the margin. Agreement between methods doesn't show that they're right.", "quantities": [{"quantity": "log₁₀ K of exchange, with 12 outer waters", "methods_and_checks": ["Single points in def2-TZVPD and SMD water, with any CCSD(T) in a local approximation (DLPNO) and near its basis limit, on B3LYP-D4's structures and vibrations of the lowest forms that a learned potential proposed, at 25 °C. Any CCSD(T) has ωB97M-V's outer waters. All methods share their arrangements, which scatter by about 6 kJ/mol a solute, so small differences between members may be chance. We found too few measured constants of this sort to check it. As a rough guide, this is the check of our binding constants. Against 553 binding constants that were measured, or follow from measured constants, ωB97M-V's values with 12 outer waters were 2.5 powers of ten off on average (50% of their mean size), with a mean error of +1.8.", {"for": ["L-lactate, as C₃H₆O₃", "acetate, as C₂H₄O₂", "acetohydroxamate, as C₂H₅NO₂", "acetylacetonate, as C₅H₈O₂", "ammonia, as NH₃", "ethylene glycol, as C₂H₆O₂", "fluoride, as HF", "glycinate, as C₂H₅NO₂", "glycolate, as C₂H₄O₃", "hydroxylamine, as NH₂OH", "malonate, as C₃H₄O₄", "maltolate, as C₆H₆O₃", "oxalate, as C₂H₂O₄", "phenolate, as C₆H₆O", "phosphate, as H₃PO₄", "silicate, as H₄SiO₄"], "about": "The local approximation can err more for a metal's oxo ions than for other species. On seven such reactions it was within 0.04 eV of canonical CCSD(T) for four, and off by 1.0, 2.2 and 2.3 powers of ten for the rest, the last being for HMnO₄'s pKa with no outer waters, which it puts at −2.0 against the canonical −4.3 (about 50% off)."}]}, {"quantity": "log₁₀ K of exchange, with no outer waters", "methods_and_checks": ["Single points in def2-TZVPD and SMD water, with any CCSD(T) in a local approximation (DLPNO) and near its basis limit, on B3LYP-D4's structures and vibrations of the lowest forms that a learned potential proposed, at 25 °C. Each species' form was chosen by ωB97M-V, allowing for outer waters, and so needn't be its lowest without them, or in another method. We found too few measured constants of this sort to check it. As a rough guide, this is the check of our binding constants. Against 553 binding constants that were measured, or follow from measured constants, ωB97M-V's values with no outer waters were 9.3 powers of ten off on average (185% of their mean size), with a mean error of +9.3.", {"for": ["L-lactate, as C₃H₆O₃", "acetate, as C₂H₄O₂", "acetohydroxamate, as C₂H₅NO₂", "acetylacetonate, as C₅H₈O₂", "ammonia, as NH₃", "ethylene glycol, as C₂H₆O₂", "fluoride, as HF", "glycinate, as C₂H₅NO₂", "glycolate, as C₂H₄O₃", "hydroxylamine, as NH₂OH", "malonate, as C₃H₄O₄", "maltolate, as C₆H₆O₃", "oxalate, as C₂H₂O₄", "phenolate, as C₆H₆O", "phosphate, as H₃PO₄", "silicate, as H₄SiO₄"], "about": "The local approximation can err more for a metal's oxo ions than for other species. On seven such reactions it was within 0.04 eV of canonical CCSD(T) for four, and off by 1.0, 2.2 and 2.3 powers of ten for the rest, the last being for HMnO₄'s pKa with no outer waters, which it puts at −2.0 against the canonical −4.3 (about 50% off)."}]}, {"quantity": "the product's shortest bond from the centre to that ligand, in Å", "methods_and_checks": ["B3LYP-D4 in C-PCM water, with no outer waters. Each species' form was chosen by ωB97M-V, allowing for outer waters, and so needn't be its lowest without them, or in another method."], "members": [{"member": "1-hydroxyethane-1,1-diphosphonate, as C₂H₈O₇P₂", "note": "In [Ti(C₂H₈O₇P₂)(OH)₂(H₂O)₂]²⁺.", "B3LYP-D4": 2.083}, {"member": "8-hydroxyquinolinate, as C₉H₇NO", "note": "In [TiO(C₉H₇NO)(H₂O)₄]²⁺.", "B3LYP-D4": 1.853}, {"member": "L-lactate, as C₃H₆O₃", "note": "In [Ti(C₃H₅O₃)(OH)(H₂O)₃]²⁺.", "B3LYP-D4": 1.798}, {"member": "L-malate, as C₄H₆O₅", "note": "In [TiO(C₄H₆O₅)(H₂O)₄]²⁺.", "B3LYP-D4": 2.439}, {"member": "L-tartrate, as C₄H₆O₆", "note": "In [TiO(C₄H₆O₆)(H₂O)₄]²⁺.", "B3LYP-D4": 2.424}, {"member": "acetate, as C₂H₄O₂", "note": "In [TiO(C₂H₄O₂)(H₂O)₄]²⁺.", "B3LYP-D4": 2.427}, {"member": "acetohydroxamate, as C₂H₅NO₂", "note": "In [Ti(C₂H₄NO₂)(OH)(H₂O)₃]²⁺.", "B3LYP-D4": 1.914}, {"member": "acetylacetonate, as C₅H₈O₂", "note": "In [Ti(C₅H₇O₂)(OH)(H₂O)₃]²⁺.", "B3LYP-D4": 1.907}, {"member": "ammonia, as NH₃", "note": "In [TiO(NH₃)(H₂O)₄]²⁺.", "B3LYP-D4": 2.162}, {"member": "catecholate, as C₆H₆O₂", "note": "In [Ti(C₆H₅O₂)(OH)(H₂O)₄]²⁺.", "B3LYP-D4": 1.776}, {"member": "citrate, as C₆H₈O₇", "note": "In [Ti(C₆H₇O₇)(OH)(H₂O)₃]²⁺.", "B3LYP-D4": 1.789}, {"member": "ethylene glycol, as C₂H₆O₂", "note": "In [TiO(C₂H₆O₂)(H₂O)₃]²⁺.", "B3LYP-D4": 2.075}, {"member": "ethylenediaminetetraacetate, as C₁₀H₁₆N₂O₈", "note": "In [Ti(C₁₀H₁₄N₂O₈)(H₂O)₂]²⁺.", "B3LYP-D4": 1.906}, {"member": "fluoride, as HF", "note": "In [TiF(OH)(H₂O)₄]²⁺.", "B3LYP-D4": 1.78}, {"member": "glycinate, as C₂H₅NO₂", "note": "In [TiO(C₂H₅NO₂)(H₂O)₄]²⁺.", "B3LYP-D4": 1.93}, {"member": "glycolate, as C₂H₄O₃", "note": "In [Ti(C₂H₃O₃)(OH)(H₂O)₄]²⁺.", "B3LYP-D4": 1.765}, {"member": "hydroxylamine, as NH₂OH", "note": "In [Ti(NH₂O)(OH)(H₂O)₄]²⁺.", "B3LYP-D4": 1.884}, {"member": "malonate, as C₃H₄O₄", "note": "In [TiO(C₃H₄O₄)(H₂O)₄]²⁺.", "B3LYP-D4": 2.364}, {"member": "maltolate, as C₆H₆O₃", "note": "In [Ti(C₆H₅O₃)(OH)(H₂O)₃]²⁺.", "B3LYP-D4": 1.876}, {"member": "oxalate, as C₂H₂O₄", "note": "In [TiO(C₂H₂O₄)(H₂O)₄]²⁺.", "B3LYP-D4": 2.446}, {"member": "phenolate, as C₆H₆O", "note": "In [Ti(C₆H₅O)(OH)(H₂O)₄]²⁺.", "B3LYP-D4": 1.763}, {"member": "phosphate, as H₃PO₄", "note": "In [TiO(H₃PO₄)(H₂O)₄]²⁺.", "B3LYP-D4": 2.002}, {"member": "picolinate, as C₆H₅NO₂", "note": "In [TiO(C₆H₅NO₂)(H₂O)₄]²⁺.", "B3LYP-D4": 1.992}, {"member": "salicylate, as C₇H₆O₃", "note": "In [Ti(C₇H₅O₃)(OH)(H₂O)₃]²⁺.", "B3LYP-D4": 1.812}, {"member": "silicate, as H₄SiO₄", "note": "In [Ti(H₃SiO₄)(OH)(H₂O)₄]²⁺.", "B3LYP-D4": 1.79}]}]}